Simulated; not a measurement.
{"material": "amorphous Zr₅₀La₃₀Hf₂₀ oxide", "nominal_atomic_percent": {"Hf": 7.02, "La": 10.53, "O": 64.91, "Zr": 17.54}, "how_its_cells_were_made": "The learned potential PET-MAD-S 1.6 cooled 6 melts of about 98 atoms (starting temperature 4000 to 4500 K) at 87 to 98 K/ps, with its pressure corrected to DFT's, to 45% of their starting temperature, and then to 300 K in a few ps. VASP, in r²SCAN+rVV10 without spin, then relaxed each glass's atoms and volume at 0 K. Springs kept the hot anions from pairing. So fast a quench leaves more disorder than a real glass has, and the composition may really crystallise or unmix.", "cell": "Number 4 of 6. One cell's values scatter about the glass's.", "atoms_in_the_cell": {"Hf": 7, "La": 10, "O": 63, "Zr": 17}, "structure": {"method": "A learned potential's quench, last relaxed in r²SCAN+rVV10 by our DFT code.", "cubic_cell_side_angstrom": 10.869, "positions_angstrom": {"Hf": [[1.52, 2.59, 7.74], [1.01, 2.9, 4.45], [9.29, 0.31, 9.66], [3.37, 3.86, 10.85], [0.83, 10.29, 7.43], [10.83, 6.06, 10.87], [2.83, 7.72, 5.34]], "La": [[3.16, 0.67, 10.18], [8.16, 7.98, 1.29], [3.91, 0.02, 6.1], [0.35, 2.77, 0.89], [10.36, 8.22, 4.42], [6.99, 9.29, 5.21], [4.56, 9.17, 2.07], [2.24, 7.42, 8.79], [5.95, 2.37, 8.11], [9.18, 0.44, 2.46]], "O": [[0.24, 0.7, 10.85], [2.31, 0.76, 7.74], [6.12, 8.2, 0.26], [9.01, 8.78, 6.29], [7.51, 3.15, 6.2], [6.27, 7.69, 2.99], [5.19, 0.66, 3.6], [4.09, 6.81, 1.59], [9.49, 6.09, 4.94], [9.64, 4.33, 10.76], [1.62, 4.99, 0.75], [8.81, 6.11, 7.36], [6.7, 8.67, 7.63], [2.67, 1.44, 4.31], [7.39, 4.93, 3.76], [1.9, 2.95, 9.69], [4.73, 2.65, 10.19], [8.38, 1.46, 0.25], [0.36, 5.84, 8.82], [0.36, 1.52, 3.08], [8.16, 1.22, 8.13], [0.46, 1.78, 6.07], [3.12, 9.41, 4.12], [7.25, 3.65, 9.68], [10.68, 1.14, 8.26], [10.22, 9.44, 8.59], [2.78, 2.27, 1.38], [1.11, 7.64, 0.17], [4.59, 7.91, 9.04], [10.01, 3.72, 5.08], [4.91, 0.18, 8.46], [1.55, 4.18, 6.34], [0.15, 9.66, 2.6], [3.59, 2.88, 7.15], [2.41, 10.27, 1.53], [4.04, 6.11, 4.26], [8.4, 9.32, 3.31], [7.83, 9.7, 9.56], [2.75, 3.94, 4.03], [9.09, 6.91, 10.01], [5.11, 3.34, 4.62], [3.81, 5.49, 9.8], [6.27, 2.52, 2.3], [0.59, 4.33, 2.96], [1.68, 7.09, 3.66], [2.4, 9.01, 6.98], [0.93, 7.04, 6.23], [1.77, 9.69, 9.5], [6.09, 0.78, 6.05], [0.73, 10.08, 5.32], [9.86, 3.74, 7.79], [8.52, 1.12, 4.75], [4.71, 8.51, 5.92], [9.83, 6.37, 1.92], [6.75, 6.94, 5.65], [4.2, 4.35, 1.92], [6.72, 6.25, 8.94], [9.53, 9.72, 0.52], [3.46, 6.32, 6.84], [6.66, 5.4, 1.03], [5.67, 4.92, 6.75], [4.97, 10.48, 0.22], [8.97, 3.18, 2.22]], "Zr": [[3.8, 4.43, 5.88], [5.43, 6.99, 7.25], [8.61, 8.21, 8.19], [9.3, 2.05, 6.64], [7.6, 5.21, 5.76], [8.6, 4.99, 9.12], [0.71, 9.6, 0.49], [5.44, 6.42, 10.52], [7.45, 3.19, 0.84], [1.65, 10.68, 3.49], [9.51, 4.84, 3.26], [5.82, 9.57, 9.46], [10.74, 5.42, 6.65], [4.12, 2.42, 2.96], [6.66, 1.95, 4.55], [5.63, 5.86, 2.91], [2.47, 5.58, 2.67]]}}, "density": {"method": "The volume that VASP's r²SCAN+rVV10 gave after the learned potential's quench.", "known_error": "It was 4% from the measured density (root mean square) in 45 oxide glasses and dense films.", "g_per_cm3": 6.72}, "thermal_conductivity": {"method": "Calculated by the harmonic theory of Allen and Feldman, in r²SCAN+rVV10 without spin, by our plane-wave PAW DFT code. That relaxed the cell's atoms again at its volume, to 0.003 eV/Å, and found its force constants by perturbation theory, at 500 eV and Γ. They were interpolated to 4×4×4 wavevectors, with the long-ranged forces of the Born charges. A mode's diffusivity sums its couplings to the others by the heat flux, and we gave that sum's delta function a Gaussian's standard deviation of 1.1 meV, which is four spacings of the lower half of the modes. The modes have Bose–Einstein statistics, and the structure is frozen at every temperature. Anharmonicity, the long free paths of sound waves, any electrons' heat and a film's interfaces are left out.", "known_error": "It usually reads low, and it failed its check on films. For about 55 bulk oxide glasses at room temperature, it gave a median 0.8 of the measured value, and 0.65 to 1.1 for eight in ten. About a quarter of those were measured as diffusivities, which we multiplied by our own heat capacities. For 19 oxide and nitride films the median was 0.8 too, but that range was 0.5 to 1.6, and it predicted the changes between one laboratory's films no better than assuming none. In–Zn and In–Ga–Zn oxides read 0.45 to 0.75, and no oxide of Hf or Zr could be checked. Other temperatures are nearly unchecked, and the cold values can be much lower still, as Si₃N₄'s was at 100 K.", "at_300_k_w_per_m_k": 0.895, "along_x_y_and_z_at_300_k_w_per_m_k": [0.93, 0.835, 0.92], "by_temperature_w_per_m_k": {"100 K": 0.44, "150 K": 0.618, "200 K": 0.746, "250 K": 0.834, "300 K": 0.895, "400 K": 0.968, "500 K": 1.01, "600 K": 1.03}}, "dielectric_response": {"method": "Perturbation theory in r²SCAN+rVV10 by our DFT code, on a shifted 2×2×2 mesh, with the ions' part from the harmonic modes at Γ. One soft mode can dominate that part in a cell.", "known_error": "These weren't themselves checked against measurements. In 356 oxide cells both constants were a median 2% above those of a method in VASP, whose static constant erred by about 25% against measured oxides. That one was 1.6 to 1.8 times too high for five of nine films with much La or Zr, and only 0.4 to 0.6 of the four highest measured constants, those of Nb₂O₅, SrTa₂O₆, LaLuO₃ and a bismuth borate.", "electronic_dielectric_constant": 4.6, "static_dielectric_constant": 26.4, "mean_born_charges_e": {"Hf": 5.1, "La": 4.3, "O": -2.6, "Zr": 5.02}}, "run_times": ["r²SCAN+rVV10 relaxation, perturbation theory with a field and Allen–Feldman sums in our DFT code (97 atoms): 634 s on 16 vCPUs (AMD EPYC)."]}